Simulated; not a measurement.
{"formula": "SbTeI", "space_group": "C2/m", "property": "the gap, split-off energies, and Rashba and valley splittings of an insulator", "method": {"name": "a study of the band edges with spin–orbit coupling, starting from the crystal as relaxed in r²SCAN+rVV10", "program": "dft", "settings": {"functional": "r2SCAN"}, "run_in": "r²SCAN with spin–orbit coupling", "as_run": ["The DFT code calculated the crystal again in r²SCAN with spin–orbit coupling, self-consistently and with no atom moved."], "in_general": "The DFT code finds the band edges self-consistently with spin–orbit coupling, on the ground state's structure. A Rashba or other linear coefficient is half the slope at which the spins' branches part, from where time reversal joins them. In r²SCAN, split-off energies lie typically 5% under the measurements in Carrier and Wei (arXiv:cond-mat/0403409). One giant Rashba splitting matches Sakano's photoemission (arXiv:1205.3005). The gaps are too narrow. The DFT code gives the levels and spins. Our own scripts take their differences and slopes, and take the crystal field out of a split-off energy by Hopfield's model.", "caveats": ["It is sometimes given in P-1, a subgroup of this structure's C2/m."]}, "notes": ["The DFT code calculated the crystal again in r²SCAN with spin–orbit coupling, self-consistently and with no atom moved.", "The crystal has an inversion, which with time reversal keeps every level twofold, so no band's spins are split."], "values": {"band_gap_with_spin–orbit_coupling_in_r²SCAN_in_eV": 0.82, "split-off_energy_of_the_valence_edge_in_r²SCAN_in_eV": null, "spin_splitting_at_the_valence_edge_in_r²SCAN_in_meV": 0, "linear_coefficient_of_the_valence_edge's_spin_splitting_in_r²SCAN_in_eV_Å": 0, "share_of_Rashba's_pattern_in_the_valence_edge's_spins_in_r²SCAN_in_%": 0, "share_of_the_valence_edge's_spins_on_one_axis_in_r²SCAN_in_%": null, "overall_share_of_the_valence_edge's_spins_on_one_axis_in_r²SCAN_in_%": null, "split-off_energy_of_the_conduction_edge_in_r²SCAN_in_eV": null, "spin_splitting_at_the_conduction_edge_in_r²SCAN_in_meV": 0, "linear_coefficient_of_the_conduction_edge's_spin_splitting_in_r²SCAN_in_eV_Å": 0, "share_of_Rashba's_pattern_in_the_conduction_edge's_spins_in_r²SCAN_in_%": 0, "share_of_the_conduction_edge's_spins_on_one_axis_in_r²SCAN_in_%": null, "overall_share_of_the_conduction_edge's_spins_on_one_axis_in_r²SCAN_in_%": null, "valley_splitting_of_the_valence_edge_in_r²SCAN_in_meV": 0}, "structure": {"cell": {"a": 13.865, "b": 4.25, "c": 9.355, "beta": 129.02}, "sites": [["Sb", "4i", 0.1322, 0, 0.2553], ["Te", "4i", 0.1761, 0, 0.5955], ["I", "4i", 0.4193, 0, 0.1359]], "relaxed_in": "r²SCAN+rVV10", "starting_structure": "a measured one from the Crystallography Open Database"}, "notes_on_the_results": {"notes": ["Band gap with the coupling: 0.82 eV, indirect, from a point near k = (0.01, 0.12, −0.01) to a point near k = (0.25, 0, 0.39), against 0.94 eV without it. Here k is in the reciprocal axes of the conventional cell.", "Without the coupling, neither edge is a threefold level that lies clear of the other bands, so no split-off energy is given."]}, "run_times": {"this_calculation": ["r²SCAN single point, 2 runs (6 atoms): 11 s (48 k-points) and 19 s (200 k-points) on 4 vCPUs (Intel Xeon).", "r²SCAN single point with band energies, 4 runs (6 atoms, 48 k-points): from 10 s (bands at 11 k-points) to 25 s (bands at 88 k-points) on 4 vCPUs (Intel Xeon), summing to 63 s.", "r²SCAN+SOC single point with band energies (6 atoms, 48 k-points, with a search for the band edges over many further k-points): 2.7 min on 16 vCPUs (Intel Xeon).", "Together these used 50 vCPU-minutes."]}}